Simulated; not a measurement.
{"formula": "Sr6RhPt", "space_group": "P-31c", "property": "relaxed structure and formation energy", "method": {"name": "r²SCAN", "program": "our DFT code", "known_error": "On alloys and other crystals with few anions or none in our tests, it missed measured formation enthalpies by 0.05 eV per atom and volumes by 1.5% on average. Its competing phases and elements may have used any of our builds. Put on one zero, their energies agreed within 0.13 meV per atom in nine of ten, but about one magnetic run in fifty ended in another state."}, "notes": ["A learned potential took the relaxation's first steps, and DFT finished it. No distortion of lower symmetry was looked for, except any that an order of spins or orbitals brings, so the crystal may be unstable against one.", "The values with spin–orbit coupling rest on a further run, with no atom moved. All the others leave it out. In our tests on six compounds, our DFT code and VASP differed by 0.01 eV per atom on average in the coupling's effect on the formation energy.", "The hull is built from a list of measured and predicted phases of these elements, in the same method. Most of those were relaxed by a learned potential and then loosely by DFT, which in a few left the potential's cell as it was.", "In our tests the cohesive energies of 22 transition metals missed by 0.4 eV per atom on average, and a compound carries its elements' errors in proportion.", "The states at the Fermi level are averaged over about 0.1 eV.", "The formation energy is relative to fcc Sr (ferromagnetic in r²SCAN, unlike the real metal; the moments lower that metal by about 8 meV per Sr atom), fcc Rh and fcc Pt.", "Our list of phases has no other structure of this formula, so none was compared."], "structure": {"cell": {"a": 7.366, "c": 14.195}, "sites": [["Sr", "12i", 0.0112, 0.3319, 0.123], ["Rh", "2b", 0, 0, 0], ["Pt", "2c", "1/3", "2/3", 0.25]], "relaxed_in": "r²SCAN", "before_relaxation": {"source": "a calculated one from the Alexandria database", "space_group": "P-31c", "cell": {"a": 7.364, "c": 14.193}, "sites": [["Sr", "12i", 0.0074, 0.3317, 0.1232], ["Rh", "2b", 0, 0, 0], ["Pt", "2c", "1/3", "2/3", 0.25]]}}, "values": {"formation_energy_eV_per_atom": -0.377, "energy_above_hull_meV_per_atom": 1, "cohesive_energy_eV_per_atom": 3.11, "band_gap_eV": 0.0, "states_at_fermi_level_per_eV_per_atom": 0.59, "unenhanced_sommerfeld_coefficient_mJ_per_K2_per_mol_of_atoms": 1.4, "density_g_per_cm3": 4.1, "volume_Å3_per_atom": 41.69, "magnetic_order": "none", "formation_energy_with_spin_orbit_eV_per_atom": -0.357, "band_gap_with_spin_orbit_eV": 0.0, "states_at_fermi_level_with_spin_orbit_per_eV_per_atom": 0.58, "dimensions_of_bonding": 3, "is_polar": false, "nearest_neighbours_Å": {"Sr–Rh": 2.97, "Sr–Pt": 3.02}, "neighbours": {"Sr": "1 Rh at 2.97 Å and 1 Pt at 3.02 Å (Rh–Sr–Pt 135°)", "Rh": "6 Sr at 2.97 Å [octahedron]", "Pt": "6 Sr at 3.02 Å [octahedron, angles 88 to 94°]"}, "lowest_mixture_of_other_formulas": [{"formula": "Sr4Rh", "space_group": "Cmce", "share_of_atoms": 0.486, "formation_energy_eV_per_atom": -0.169, "structure_is_from": "OQMD"}, {"formula": "Sr7Pt3", "space_group": "Pnma", "share_of_atoms": 0.417, "formation_energy_eV_per_atom": -0.664, "structure_is_from": "the Materials Project"}, {"formula": "Sr5Rh2", "space_group": "C2/c", "share_of_atoms": 0.097, "formation_energy_eV_per_atom": -0.195, "structure_is_from": "Alexandria"}], "energy_above_that_mixture_meV_per_atom": 1}, "notes_on_the_results": {"notes": ["The relaxed crystal is itself among the listed phases, one from Alexandria.", "No moments survive from a start with parallel spins. The first, coarse run had moments, which died in the relaxation."]}, "run_times": {"relaxation_and_ground_state": ["The learned potential PET-MAD, first guess at the structure, which DFT may not use (16 atoms): 16 s on 4 vCPUs (AMD EPYC).", "Our DFT code, r²SCAN single point, 2 runs (16 atoms): 14 s (75 k-points, light settings) and 56 s (18 k-points, spin-polarised) on 4 vCPUs (AMD EPYC).", "Our DFT code, r²SCAN single point (16 atoms, 75 k-points, spin-polarised, light settings): 16 s on 16 vCPUs (AMD EPYC).", "Our DFT code, r²SCAN relaxation, 2 runs (16 atoms): 17 s (196 k-points, 2 steps) and 49 s (75 k-points, spin-polarised, 5 steps) on 16 vCPUs (AMD EPYC).", "Our DFT code, r²SCAN single point with band energies (16 atoms, 75 k-points, bands at 68 k-points): 19 s on 16 vCPUs (AMD EPYC).", "Our DFT code, r²SCAN single point with density of states (16 atoms, 32 k-points, 256-point k-mesh for the density of states): 15 s on 16 vCPUs (AMD EPYC).", "Our DFT code, r²SCAN+SOC single point with density of states (16 atoms, 32 k-points, 256-point k-mesh for the density of states): 39 s on 16 vCPUs (AMD EPYC).", "Together these used 47 vCPU-minutes."]}}